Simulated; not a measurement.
{"formula": "CuNiRhO4", "space_group": "Imma", "property": "plasma frequency and Fermi velocity", "method": {"name": "r²SCAN+U (U = 3 eV on Cu and 2.4 eV on Ni)", "program": "The DFT code and BoltzTraP2 26.3.1", "known_error": "In our tests on 28 metals, its plasma frequencies missed the measured ones by 13% in the median and were mostly too high, most of all in the magnets Fe and FeSn, at 1.7 and 2.6 times the measured."}, "notes": ["BoltzTraP2 interpolated the bands from 216 irreducible k-points. The sums over the Fermi surface are at 300 K, without spin–orbit coupling. The plasma frequency is Drude's, unscreened. All electrons are taken to have one mean free path λ, which isn't calculated. Correlations that make electrons heavier are left out.", "These figures depend on the U, and this method can leave a real Mott insulator metallic.", "These are the figures of the magnetic order that is given, and can change much with that order.", "The remaining notes are on the crystal's structure and ground state.", "r²SCAN+U can choose the wrong magnetic order, or give one to a crystal that really has none."], "caution": "The crystal's structure or ground state is in some doubt; see the notes after the results.", "values": {"plasma_frequency_eV": 1.5, "rms_fermi_velocity_1e5_m_per_s": 1.71, "resistivity_times_mean_free_path_1e-16_ohm_m2": 39.9, "lowest_plasma_frequency_eV": 1.4, "highest_plasma_frequency_eV": 1.66, "resistivity_times_mean_free_path_along_best_axis_1e-16_ohm_m2": 31.8, "resistivity_times_mean_free_path_along_worst_axis_1e-16_ohm_m2": 49.2, "spin_polarisation_of_current_percent": 100}, "structure": {"cell": {"a": 5.846, "b": 5.906, "c": 8.58}, "sites": [["Cu", "4e", 0, 0.25, 0.6405], ["Ni", "4c", 0.25, 0.25, 0.25], ["Rh", "4a", 0, 0, 0], ["O", "8h", 0, 0.0161, 0.2312], ["O", "8i", 0.2308, 0.25, 0.0092]], "relaxed_in": "r²SCAN+U (U = 3 eV on Cu and 2.4 eV on Ni)", "starting_structure": "a calculated one from the Alexandria database"}, "ground_state": {"method": "r²SCAN+U", "program": "dft", "energy_above_hull_meV_per_atom": 73, "magnetic_order": "ferrimagnetic"}, "notes_on_the_results": {"notes": ["The plasma frequency is 1.66 eV along b, 1.43 along a and 1.40 along c, with a root mean square of 1.50.", "The resistivity times λ is 31.8 × 10⁻¹⁶ Ω m² along b, 42.8 along a and 49.2 along c, with a harmonic mean of 39.9.", "The mean plasma frequency is 0.01 eV for the spin of the positive moments and 1.50 eV for the spin of the negative moments, which add in squares. In these sums the two spins have 0.00 and 0.31 states per eV and atom. With one relaxation time, the current's spin polarisation is 100%, in favour of the spin of the negative moments.", "The remaining notes are on the crystal's structure and ground state.", "The crystal comes out as a metal with its U, which suits insulators: a U favours moments, and an order of charges or orbitals that would open a gap can be missed.", "The ground state leaves out spin–orbit coupling, which is strong on Rh, and can change or remove the moments, and with them the order and any gap."]}, "run_times": {"this_property": ["r²SCAN+U single point with band energies, 3 runs (14 atoms, 576 k-points, spin-polarised): from 25 s (bands at 84 k-points) to 47 s (bands at 320 k-points) on 16 vCPUs (AMD EPYC), summing to 1.7 min.", "BoltzTraP2, band interpolation and Boltzmann transport, 2 runs (14 atoms, 11 bands): 6 s (84 irreducible k-points) and 6 s (216 irreducible k-points) on 4 vCPUs (AMD EPYC).", "Together these used 29 vCPU-minutes."]}}